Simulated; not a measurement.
{"material": "amorphous La₀.₆Si₀.₄O₁.₇ on 4H-SiC", "family": "amorphous insulators on GaN and silicon carbide", "design": {"channel": "4H-SiC", "host": "La", "guest": "Si", "share": 0.4, "nitrogen": 0}, "what": "one periodic stack of amorphous La₀.₆Si₀.₄O₁.₇ and 4H-SiC(0001), with two interfaces", "formula": "La20C120H24O68Si133", "method": "Quenched from the melt with the learned potential PET-MAD, and partly relaxed in r²SCAN with the channel's inner planes held. The barriers use this stack's line-up, HSE06 edges for the channel, and dielectric-dependent PBE0 edges for the vibrating glass. The channel is two mirrored halves, whose backs are capped with hydrogen and face each other across a gap.", "check_against_measurements": {"summary": "Barriers for holes were compared with 18 photoemission values from three groups, mostly of simple oxides on GaN. A change of insulator within one group's values was 0.63 eV off, against 1.03 eV for predicting no change, but among the metal oxides alone it was hardly better than predicting no change. Barriers for electrons failed the same check (1.6 eV off, no better than no change), and oxynitrides, the interface's own dipole and the other properties are unchecked.", "properties": {"barrier for holes": {"bar": "missed, with an error in a change of 0.63 eV, where 0.5 was allowed and predicting no change gives 1.03", "least_change_taken_as_resolved": "0.65 eV"}}, "failed": {"barrier for electrons": "an error in a change of 1.63 eV, against a bar of 0.50 and 1.60 for predicting no change"}}, "known_limit": "Against 12 measured cases on GaN and SiC, ten of this method's conduction edges were within about 0.8 eV, as often high as low. MgO's was about 3 eV too low, and that of an oxide of Al and Ti 1.5 eV too high. So a change in the barrier for electrons between insulators was no better than predicting none.", "caveats": ["By our own rule, a cell is partly crystallised if its cations' strongest Bragg peak is over half a perfect crystal's. Glassy ones have 0.15 to 0.4 of it, and some lie between.", "The hybrid's gaps of these glasses can miss those of real films by about 2 eV either way. Silica's is 9.9 eV against a measured 8.9 (Afanas'ev and Stesmans, 2000), and MgO's barriers on GaN are 2.3 eV for holes and 0.1 for electrons, against a measured 1.2 and 2.8 (Supardan and colleagues, 2019)."], "quench_ps": 13.8, "partly_crystallised": false, "strongest_bragg_peak_of_the_cations": 0.274, "barriers_ev": {"electrons": 1.644, "holes": 1.731}, "r2scan_gap_at_one_k_point_ev": 0.807, "largest_force_left_ev_angstrom": 0.061, "structure_from_learned_potential": {"lattice_angstrom": [[9.228, 5.328, 0.0], [-9.228, 5.328, 0.0], [0.0, 0.0, 45.674]], "sites_fractional": [["Si", 0.9938, 0.5053, 0.5997], ["Si", 0.166, 0.8328, 0.5989], ["Si", 0.9988, 0.0002, 0.5984], ["Si", 0.168, 0.3359, 0.6007], ["Si", 0.3299, 0.664, 0.6014], ["Si", 0.3306, 0.1647, 0.5988], ["Si", 0.4989, 0.5004, 0.6025], ["Si", 0.669, 0.8347, 0.6014], ["Si", 0.4992, 0.9955, 0.601], ["Si", 0.663, 0.3304, 0.5988], ["Si", 0.83, 0.6651, 0.5972], ["Si", 0.8343, 0.1704, 0.603], ["C", 0.1655, 0.6675, 0.5862], ["C", 0.3335, 0.9992, 0.586], ["C", 0.1653, 0.167, 0.5856], ["C", 0.3344, 0.5006, 0.5867], ["C", 0.4994, 0.8303, 0.5869], ["C", 0.4963, 0.333, 0.5867], ["C", 0.6634, 0.6664, 0.5864], ["C", 0.8337, 0.003, 0.5872], ["C", 0.6661, 0.1641, 0.5867], ["C", 0.8275, 0.498, 0.5844], ["C", 0.999, 0.8329, 0.5854], ["C", 0.9994, 0.3368, 0.5875], ["Si", 0.1669, 0.6668, 0.545], ["Si", 0.3338, 0.9999, 0.5448], ["Si", 0.1665, 0.1671, 0.5446], ["Si", 0.334, 0.5004, 0.5455], ["Si", 0.4999, 0.8325, 0.5456], ["Si", 0.499, 0.3335, 0.5451], ["Si", 0.6656, 0.6663, 0.5451], ["Si", 0.833, 0.001, 0.5454], ["Si", 0.6669, 0.1658, 0.5454], ["Si", 0.8324, 0.4997, 0.544], ["Si", 0.9996, 0.8329, 0.5443], ["Si", 0.9996, 0.3337, 0.5457], ["C", 0.1667, 0.5, 0.5312], ["C", 0.3333, 0.8333, 0.5312], ["C", 0.1667, 1.0, 0.5312], ["C", 0.3333, 0.3333, 0.5312], ["C", 0.5, 0.6667, 0.5312], ["C", 0.5, 0.1667, 0.5312], ["C", 0.6667, 0.5, 0.5312], ["C", 0.8333, 0.8333, 0.5312], ["C", 0.6667, 1.0, 0.5312], ["C", 0.8333, 0.3333, 0.5312], ["C", 0.0, 0.6667, 0.5312], ["C", 0.0, 0.1667, 0.5312], ["Si", 0.1667, 0.5, 0.4897], ["Si", 0.3333, 0.8333, 0.4897], ["Si", 0.1667, 1.0, 0.4897], ["Si", 0.3333, 0.3333, 0.4897], ["Si", 0.5, 0.6667, 0.4897], ["Si", 0.5, 0.1667, 0.4897], ["Si", 0.6667, 0.5, 0.4897], ["Si", 0.8333, 0.8333, 0.4897], ["Si", 0.6667, 1.0, 0.4897], ["Si", 0.8333, 0.3333, 0.4897], ["Si", 0.0, 0.6667, 0.4897], ["Si", 0.0, 0.1667, 0.4897], ["C", 0.1667, 0.6667, 0.4759], ["C", 0.3333, 0.0, 0.4759], ["C", 0.1667, 0.1667, 0.4759], ["C", 0.3333, 0.5, 0.4759], ["C", 0.5, 0.8333, 0.4759], ["C", 0.5, 0.3333, 0.4759], ["C", 0.6667, 0.6667, 0.4759], ["C", 0.8333, 0.0, 0.4759], ["C", 0.6667, 0.1667, 0.4759], ["C", 0.8333, 0.5, 0.4759], ["C", 0.0, 0.8333, 0.4759], ["C", 0.0, 0.3333, 0.4759], ["Si", 0.1667, 0.6667, 0.4346], ["Si", 0.3333, 0.0, 0.4346], ["Si", 0.1667, 0.1667, 0.4346], ["Si", 0.3333, 0.5, 0.4346], ["Si", 0.5, 0.8333, 0.4346], ["Si", 0.5, 0.3333, 0.4346], ["Si", 0.6667, 0.6667, 0.4346], ["Si", 0.8333, 0.0, 0.4346], ["Si", 0.6667, 0.1667, 0.4346], ["Si", 0.8333, 0.5, 0.4346], ["Si", 0.0, 0.8333, 0.4346], ["Si", 0.0, 0.3333, 0.4346], ["C", 1.0, 0.5, 0.421], ["C", 0.1667, 0.8333, 0.421], ["C", 0.0, 0.0, 0.421], ["C", 0.1667, 0.3333, 0.421], ["C", 0.3333, 0.6667, 0.421], ["C", 0.3333, 0.1667, 0.421], ["C", 0.5, 0.5, 0.421], ["C", 0.6667, 0.8333, 0.421], ["C", 0.5, 1.0, 0.421], ["C", 0.6667, 0.3333, 0.421], ["C", 0.8333, 0.6667, 0.421], ["C", 0.8333, 0.1667, 0.421], ["Si", 1.0, 0.5, 0.3795], ["Si", 0.1667, 0.8333, 0.3795], ["Si", 0.0, 0.0, 0.3795], ["Si", 0.1667, 0.3333, 0.3795], ["Si", 0.3333, 0.6667, 0.3795], ["Si", 0.3333, 0.1667, 0.3795], ["Si", 0.5, 0.5, 0.3795], ["Si", 0.6667, 0.8333, 0.3795], ["Si", 0.5, 1.0, 0.3795], ["Si", 0.6667, 0.3333, 0.3795], ["Si", 0.8333, 0.6667, 0.3795], ["Si", 0.8333, 0.1667, 0.3795], ["C", 0.1667, 0.6667, 0.3657], ["C", 0.3333, 0.0, 0.3657], ["C", 0.1667, 0.1667, 0.3657], ["C", 0.3333, 0.5, 0.3657], ["C", 0.5, 0.8333, 0.3657], ["C", 0.5, 0.3333, 0.3657], ["C", 0.6667, 0.6667, 0.3657], ["C", 0.8333, 0.0, 0.3657], ["C", 0.6667, 0.1667, 0.3657], ["C", 0.8333, 0.5, 0.3657], ["C", 0.0, 0.8333, 0.3657], ["C", 0.0, 0.3333, 0.3657], ["H", 0.1667, 0.6667, 0.3423], ["H", 0.3333, 0.0, 0.3423], ["H", 0.1667, 0.1667, 0.3423], ["H", 0.3333, 0.5, 0.3423], ["H", 0.5, 0.8333, 0.3423], ["H", 0.5, 0.3333, 0.3423], ["H", 0.6667, 0.6667, 0.3423], ["H", 0.8333, 0.0, 0.3423], ["H", 0.6667, 0.1667, 0.3423], ["H", 0.8333, 0.5, 0.3423], ["H", 0.0, 0.8333, 0.3423], ["H", 0.0, 0.3333, 0.3423], ["Si", 0.0001, 0.501, 0.0009], ["Si", 0.1668, 0.8276, 1.0], ["Si", 0.0033, 0.002, 0.9975], ["Si", 0.1683, 0.3352, 0.9974], ["Si", 0.3353, 0.6668, 0.9995], ["Si", 0.334, 0.1673, 0.9979], ["Si", 0.4996, 0.4997, 0.9983], ["Si", 0.6658, 0.8355, 0.9997], ["Si", 0.4977, 0.9989, 0.001], ["Si", 0.667, 0.3359, 0.0007], ["Si", 0.8348, 0.6692, 0.0004], ["Si", 0.831, 0.1648, 0.0004], ["C", 0.1671, 0.6633, 0.0143], ["C", 0.3319, 0.9996, 0.0129], ["C", 0.1678, 0.1683, 0.0121], ["C", 0.3335, 0.499, 0.0129], ["C", 0.5005, 0.8341, 0.0142], ["C", 0.4998, 0.3331, 0.013], ["C", 0.6668, 0.6686, 0.0123], ["C", 0.8352, 0.0003, 0.013], ["C", 0.6661, 0.1679, 0.0136], ["C", 0.8336, 0.5015, 0.0145], ["C", 0.0014, 0.8351, 0.0128], ["C", 0.9992, 0.3322, 0.0122], ["Si", 0.1667, 0.666, 0.0553], ["Si", 0.3329, 0.0001, 0.0548], ["Si", 0.1671, 0.1672, 0.0542], ["Si", 0.3331, 0.4993, 0.0545], ["Si", 0.4999, 0.8332, 0.0553], ["Si", 0.4994, 0.3331, 0.0548], ["Si", 0.6664, 0.6671, 0.0547], ["Si", 0.834, 1.0, 0.0549], ["Si", 0.6666, 0.167, 0.0554], ["Si", 0.8334, 0.5005, 0.0556], ["Si", 0.0003, 0.8341, 0.0547], ["Si", 0.0003, 0.3331, 0.0548], ["C", 0.1667, 0.5, 0.0688], ["C", 0.3333, 0.8333, 0.0688], ["C", 0.1667, 1.0, 0.0688], ["C", 0.3333, 0.3333, 0.0688], ["C", 0.5, 0.6667, 0.0688], ["C", 0.5, 0.1667, 0.0688], ["C", 0.6667, 0.5, 0.0688], ["C", 0.8333, 0.8333, 0.0688], ["C", 0.6667, 1.0, 0.0688], ["C", 0.8333, 0.3333, 0.0688], ["C", 0.0, 0.6667, 0.0688], ["C", 0.0, 0.1667, 0.0688], ["Si", 0.1667, 0.5, 0.1103], ["Si", 0.3333, 0.8333, 0.1103], ["Si", 0.1667, 1.0, 0.1103], ["Si", 0.3333, 0.3333, 0.1103], ["Si", 0.5, 0.6667, 0.1103], ["Si", 0.5, 0.1667, 0.1103], ["Si", 0.6667, 0.5, 0.1103], ["Si", 0.8333, 0.8333, 0.1103], ["Si", 0.6667, 1.0, 0.1103], ["Si", 0.8333, 0.3333, 0.1103], ["Si", 0.0, 0.6667, 0.1103], ["Si", 0.0, 0.1667, 0.1103], ["C", 0.1667, 0.6667, 0.1241], ["C", 0.3333, 0.0, 0.1241], ["C", 0.1667, 0.1667, 0.1241], ["C", 0.3333, 0.5, 0.1241], ["C", 0.5, 0.8333, 0.1241], ["C", 0.5, 0.3333, 0.1241], ["C", 0.6667, 0.6667, 0.1241], ["C", 0.8333, 0.0, 0.1241], ["C", 0.6667, 0.1667, 0.1241], ["C", 0.8333, 0.5, 0.1241], ["C", 0.0, 0.8333, 0.1241], ["C", 0.0, 0.3333, 0.1241], ["Si", 0.1667, 0.6667, 0.1654], ["Si", 0.3333, 0.0, 0.1654], ["Si", 0.1667, 0.1667, 0.1654], ["Si", 0.3333, 0.5, 0.1654], ["Si", 0.5, 0.8333, 0.1654], ["Si", 0.5, 0.3333, 0.1654], ["Si", 0.6667, 0.6667, 0.1654], ["Si", 0.8333, 0.0, 0.1654], ["Si", 0.6667, 0.1667, 0.1654], ["Si", 0.8333, 0.5, 0.1654], ["Si", 0.0, 0.8333, 0.1654], ["Si", 0.0, 0.3333, 0.1654], ["C", 1.0, 0.5, 0.179], ["C", 0.1667, 0.8333, 0.179], ["C", 0.0, 0.0, 0.179], ["C", 0.1667, 0.3333, 0.179], ["C", 0.3333, 0.6667, 0.179], ["C", 0.3333, 0.1667, 0.179], ["C", 0.5, 0.5, 0.179], ["C", 0.6667, 0.8333, 0.179], ["C", 0.5, 1.0, 0.179], ["C", 0.6667, 0.3333, 0.179], ["C", 0.8333, 0.6667, 0.179], ["C", 0.8333, 0.1667, 0.179], ["Si", 1.0, 0.5, 0.2205], ["Si", 0.1667, 0.8333, 0.2205], ["Si", 0.0, 0.0, 0.2205], ["Si", 0.1667, 0.3333, 0.2205], ["Si", 0.3333, 0.6667, 0.2205], ["Si", 0.3333, 0.1667, 0.2205], ["Si", 0.5, 0.5, 0.2205], ["Si", 0.6667, 0.8333, 0.2205], ["Si", 0.5, 1.0, 0.2205], ["Si", 0.6667, 0.3333, 0.2205], ["Si", 0.8333, 0.6667, 0.2205], ["Si", 0.8333, 0.1667, 0.2205], ["C", 0.1667, 0.6667, 0.2343], ["C", 0.3333, 0.0, 0.2343], ["C", 0.1667, 0.1667, 0.2343], ["C", 0.3333, 0.5, 0.2343], ["C", 0.5, 0.8333, 0.2343], ["C", 0.5, 0.3333, 0.2343], ["C", 0.6667, 0.6667, 0.2343], ["C", 0.8333, 0.0, 0.2343], ["C", 0.6667, 0.1667, 0.2343], ["C", 0.8333, 0.5, 0.2343], ["C", 0.0, 0.8333, 0.2343], ["C", 0.0, 0.3333, 0.2343], ["H", 0.1667, 0.6667, 0.2577], ["H", 0.3333, 0.0, 0.2577], ["H", 0.1667, 0.1667, 0.2577], ["H", 0.3333, 0.5, 0.2577], ["H", 0.5, 0.8333, 0.2577], ["H", 0.5, 0.3333, 0.2577], ["H", 0.6667, 0.6667, 0.2577], ["H", 0.8333, 0.0, 0.2577], ["H", 0.6667, 0.1667, 0.2577], ["H", 0.8333, 0.5, 0.2577], ["H", 0.0, 0.8333, 0.2577], ["H", 0.0, 0.3333, 0.2577], ["O", 0.6949, 0.2549, 0.8933], ["O", 0.5021, 0.4946, 0.9631], ["O", 0.8489, 0.192, 0.8479], ["O", 0.6832, 0.8361, 0.6367], ["Si", 0.8039, 0.7273, 0.722], ["O", 0.4488, 0.5748, 0.8453], ["O", 0.6596, 0.0146, 0.916], ["La", 0.8955, 0.0171, 0.6843], ["O", 0.0249, 0.9442, 0.8832], ["O", 0.0676, 0.2358, 0.6903], ["Si", 0.5543, 0.5171, 0.8311], ["O", 0.4958, 0.9856, 0.6363], ["O", 0.9847, 0.3743, 0.9078], ["O", 0.1762, 0.3355, 0.6358], ["Si", 0.8542, 0.227, 0.783], ["O", 0.621, 0.2891, 0.7436], ["O", 0.6501, 0.7124, 0.8828], ["La", 0.631, 0.1605, 0.6711], ["O", 0.2153, 0.1892, 0.9021], ["O", 0.8868, 0.4751, 0.8632], ["O", 0.2741, 0.0827, 0.8526], ["Si", 0.4753, 0.635, 0.8807], ["O", 0.9796, 0.5011, 0.964], ["O", 0.6128, 0.4413, 0.8535], ["O", 0.8379, 0.6516, 0.9639], ["O", 0.3684, 0.7894, 0.7194], ["O", 0.6602, 0.3308, 0.6339], ["O", 0.4227, 0.0466, 0.9058], ["O", 0.9014, 0.6688, 0.7047], ["O", 0.3218, 0.5396, 0.7005], ["La", 0.1256, 0.6224, 0.8011], ["O", 0.8437, 0.2096, 0.7478], ["O", 0.8258, 0.3832, 0.6877], ["O", 0.9863, 0.215, 0.7987], ["O", 0.1616, 0.8525, 0.635], ["La", 0.4813, 0.5416, 0.762], ["O", 0.3448, 0.7948, 0.8163], ["O", 0.3971, 0.0657, 0.7234], ["O", 0.6808, 0.7018, 0.6977], ["Si", 0.1623, 0.9945, 0.648], ["La", 0.0081, 0.1798, 0.9274], ["Si", 0.9456, 0.1373, 0.8318], ["Si", 0.4781, 0.2436, 0.7246], ["O", 0.7397, 0.6279, 0.7512], ["Si", 0.1559, 0.1003, 0.8706], ["O", 0.2595, 0.564, 0.758], ["O", 0.3402, 0.6729, 0.9645], ["O", 0.0163, 0.7427, 0.8266], ["La", 0.9045, 0.8087, 0.7916], ["O", 0.1511, 0.0058, 0.6823], ["O", 0.4008, 0.7361, 0.8814], ["O", 0.5257, 0.303, 0.6898], ["La", 0.8579, 0.6946, 0.87], ["O", 0.0083, 0.0072, 0.9614], ["O", 0.6918, 0.1046, 0.7953], ["O", 0.3181, 0.6559, 0.6366], ["O", 0.1661, 0.8085, 0.965], ["La", 0.4546, 0.3521, 0.9254], ["O", 0.5155, 0.0027, 0.9646], ["Si", 0.578, 0.0781, 0.8947], ["O", 0.8382, 0.1765, 0.6387], ["O", 0.5079, 0.5014, 0.6383], ["La", 0.1816, 0.9526, 0.9296], ["O", 0.4766, 0.4245, 0.8022], ["O", 0.5581, 0.0312, 0.8601], ["O", 0.8061, 0.1423, 0.9633], ["La", 0.8618, 0.4574, 0.7384], ["La", 0.7451, 0.5331, 0.6641], ["O", 0.3817, 0.5046, 0.9034], ["Si", 0.653, 0.9969, 0.9514], ["O", 0.6661, 0.9873, 0.6972], ["La", 0.0539, 0.4286, 0.669], ["La", 0.2186, 0.6053, 0.9235], ["Si", 0.8362, 0.5066, 0.9528], ["La", 0.5868, 0.9903, 0.7469], ["O", 0.1578, 0.3362, 0.9614], ["O", 0.1354, 0.7478, 0.8995], ["O", 0.0174, 0.9952, 0.6346], ["Si", 0.86, 0.3989, 0.8947], ["O", 0.9755, 0.5264, 0.634], ["O", 0.0547, 0.7236, 0.7639], ["O", 0.3061, 0.142, 0.6352], ["O", 0.6638, 0.8591, 0.9632], ["O", 0.8299, 0.507, 0.917], ["La", 0.1605, 0.8478, 0.7209], ["La", 0.502, 0.7574, 0.6718], ["O", 0.1062, 0.5841, 0.7128], ["O", 0.6887, 0.3594, 0.9638], ["La", 0.6917, 0.2751, 0.8356], ["O", 0.5875, 0.8033, 0.7733], ["O", 0.9169, 0.8947, 0.7299], ["Si", 0.2632, 0.6142, 0.7247], ["O", 0.8776, 0.3885, 0.7913], ["O", 0.3824, 0.3192, 0.732], ["La", 0.2849, 0.8745, 0.8603], ["O", 0.862, 0.9648, 0.8237], ["La", 0.3117, 0.3237, 0.6787], ["O", 0.0908, 0.1822, 0.8508], ["O", 0.3377, 0.1677, 0.962], ["O", 0.6991, 0.6693, 0.8199], ["La", 0.593, 0.8569, 0.8245]]}, "structure_after_r2scan": {"lattice_angstrom": [[9.228, 5.328, 0.0], [-9.228, 5.328, 0.0], [0.0, 0.0, 45.674]], "sites_fractional": [["Si", 0.9951, 0.5064, 0.6003], ["Si", 0.1685, 0.8325, 0.5993], ["Si", 0.9991, 0.0014, 0.5987], ["Si", 0.1691, 0.3351, 0.6012], ["Si", 0.3304, 0.6628, 0.602], ["Si", 0.3309, 0.164, 0.5988], ["Si", 0.498, 0.4976, 0.6031], ["Si", 0.6708, 0.8362, 0.6018], ["Si", 0.4991, 0.9942, 0.6014], ["Si", 0.6601, 0.3261, 0.5991], ["Si", 0.8315, 0.6657, 0.5907], ["Si", 0.8349, 0.1701, 0.6035], ["C", 0.1661, 0.6671, 0.5866], ["C", 0.334, 0.9987, 0.5861], ["C", 0.1655, 0.1664, 0.5858], ["C", 0.335, 0.5, 0.5871], ["C", 0.5, 0.8294, 0.5874], ["C", 0.4963, 0.332, 0.5868], ["C", 0.6642, 0.6658, 0.587], ["C", 0.8344, 0.003, 0.5873], ["C", 0.6662, 0.163, 0.5869], ["C", 0.8269, 0.4963, 0.5848], ["C", 0.0005, 0.8334, 0.5856], ["C", 0.0001, 0.3374, 0.5882], ["Si", 0.1676, 0.6668, 0.5452], ["Si", 0.3343, 0.9996, 0.545], ["Si", 0.1664, 0.1674, 0.5448], ["Si", 0.3338, 0.4999, 0.5458], ["Si", 0.5001, 0.8327, 0.5459], ["Si", 0.4983, 0.3327, 0.5452], ["Si", 0.6647, 0.666, 0.5444], ["Si", 0.8332, 0.0017, 0.5455], ["Si", 0.6665, 0.1651, 0.5456], ["Si", 0.8321, 0.4984, 0.5435], ["Si", 0.0008, 0.834, 0.5436], ["Si", 0.0002, 0.3341, 0.5461], ["C", 0.1667, 0.5, 0.5312], ["C", 0.3333, 0.8333, 0.5312], ["C", 0.1667, 1.0, 0.5312], ["C", 0.3333, 0.3333, 0.5312], ["C", 0.5, 0.6667, 0.5312], ["C", 0.5, 0.1667, 0.5312], ["C", 0.6667, 0.5, 0.5312], ["C", 0.8333, 0.8333, 0.5312], ["C", 0.6667, 1.0, 0.5312], ["C", 0.8333, 0.3333, 0.5312], ["C", 0.0, 0.6667, 0.5312], ["C", 0.0, 0.1667, 0.5312], ["Si", 0.1667, 0.5, 0.4897], ["Si", 0.3333, 0.8333, 0.4897], ["Si", 0.1667, 1.0, 0.4897], ["Si", 0.3333, 0.3333, 0.4897], ["Si", 0.5, 0.6667, 0.4897], ["Si", 0.5, 0.1667, 0.4897], ["Si", 0.6667, 0.5, 0.4897], ["Si", 0.8333, 0.8333, 0.4897], ["Si", 0.6667, 1.0, 0.4897], ["Si", 0.8333, 0.3333, 0.4897], ["Si", 0.0, 0.6667, 0.4897], ["Si", 0.0, 0.1667, 0.4897], ["C", 0.1667, 0.6667, 0.4759], ["C", 0.3333, 0.0, 0.4759], ["C", 0.1667, 0.1667, 0.4759], ["C", 0.3333, 0.5, 0.4759], ["C", 0.5, 0.8333, 0.4759], ["C", 0.5, 0.3333, 0.4759], ["C", 0.6667, 0.6667, 0.4759], ["C", 0.8333, 0.0, 0.4759], ["C", 0.6667, 0.1667, 0.4759], ["C", 0.8333, 0.5, 0.4759], ["C", 0.0, 0.8333, 0.4759], ["C", 0.0, 0.3333, 0.4759], ["Si", 0.1667, 0.6667, 0.4346], ["Si", 0.3333, 0.0, 0.4346], ["Si", 0.1667, 0.1667, 0.4346], ["Si", 0.3333, 0.5, 0.4346], ["Si", 0.5, 0.8333, 0.4346], ["Si", 0.5, 0.3333, 0.4346], ["Si", 0.6667, 0.6667, 0.4346], ["Si", 0.8333, 0.0, 0.4346], ["Si", 0.6667, 0.1667, 0.4346], ["Si", 0.8333, 0.5, 0.4346], ["Si", 0.0, 0.8333, 0.4346], ["Si", 0.0, 0.3333, 0.4346], ["C", 1.0, 0.5, 0.421], ["C", 0.1667, 0.8333, 0.421], ["C", 0.0, 0.0, 0.421], ["C", 0.1667, 0.3333, 0.421], ["C", 0.3333, 0.6667, 0.421], ["C", 0.3333, 0.1667, 0.421], ["C", 0.5, 0.5, 0.421], ["C", 0.6667, 0.8333, 0.421], ["C", 0.5, 1.0, 0.421], ["C", 0.6667, 0.3333, 0.421], ["C", 0.8333, 0.6667, 0.421], ["C", 0.8333, 0.1667, 0.421], ["Si", 1.0, 0.5, 0.3795], ["Si", 0.1667, 0.8333, 0.3795], ["Si", 0.0, 0.0, 0.3795], ["Si", 0.1667, 0.3333, 0.3795], ["Si", 0.3333, 0.6667, 0.3795], ["Si", 0.3333, 0.1667, 0.3795], ["Si", 0.5, 0.5, 0.3795], ["Si", 0.6667, 0.8333, 0.3795], ["Si", 0.5, 1.0, 0.3795], ["Si", 0.6667, 0.3333, 0.3795], ["Si", 0.8333, 0.6667, 0.3795], ["Si", 0.8333, 0.1667, 0.3795], ["C", 0.1667, 0.6667, 0.3657], ["C", 0.3333, 0.0, 0.3657], ["C", 0.1667, 0.1667, 0.3657], ["C", 0.3333, 0.5, 0.3657], ["C", 0.5, 0.8333, 0.3657], ["C", 0.5, 0.3333, 0.3657], ["C", 0.6667, 0.6667, 0.3657], ["C", 0.8333, 0.0, 0.3657], ["C", 0.6667, 0.1667, 0.3657], ["C", 0.8333, 0.5, 0.3657], ["C", 0.0, 0.8333, 0.3657], ["C", 0.0, 0.3333, 0.3657], ["H", 0.1667, 0.6667, 0.3423], ["H", 0.3333, 0.0, 0.3423], ["H", 0.1667, 0.1667, 0.3423], ["H", 0.3333, 0.5, 0.3423], ["H", 0.5, 0.8333, 0.3423], ["H", 0.5, 0.3333, 0.3423], ["H", 0.6667, 0.6667, 0.3423], ["H", 0.8333, 0.0, 0.3423], ["H", 0.6667, 0.1667, 0.3423], ["H", 0.8333, 0.5, 0.3423], ["H", 0.0, 0.8333, 0.3423], ["H", 0.0, 0.3333, 0.3423], ["Si", 0.0008, 0.5015, 0.0013], ["Si", 0.1661, 0.8286, 0.0007], ["Si", 0.0034, 0.0018, 0.9979], ["Si", 0.168, 0.3351, 0.9979], ["Si", 0.3348, 0.6672, 0.9997], ["Si", 0.3348, 0.1675, 0.9984], ["Si", 0.4993, 0.499, 0.9985], ["Si", 0.6659, 0.8355, 0.0], ["Si", 0.4985, 0.9991, 0.0014], ["Si", 0.668, 0.3364, 0.0009], ["Si", 0.8349, 0.6689, 0.0008], ["Si", 0.8317, 0.1651, 0.001], ["C", 0.1672, 0.6641, 0.0146], ["C", 0.3328, 0.9999, 0.0134], ["C", 0.1683, 0.1685, 0.0125], ["C", 0.3336, 0.4994, 0.013], ["C", 0.5004, 0.8339, 0.0145], ["C", 0.5008, 0.3333, 0.0133], ["C", 0.6667, 0.6684, 0.0124], ["C", 0.8354, 0.0003, 0.0134], ["C", 0.6667, 0.1685, 0.0138], ["C", 0.834, 0.5016, 0.0148], ["C", 0.0007, 0.835, 0.0134], ["C", 0.9994, 0.3327, 0.0127], ["Si", 0.1668, 0.6659, 0.0553], ["Si", 0.3331, 0.0001, 0.0549], ["Si", 0.1671, 0.1671, 0.0542], ["Si", 0.3331, 0.4993, 0.0544], ["Si", 0.4998, 0.833, 0.0553], ["Si", 0.4996, 0.333, 0.0547], ["Si", 0.6663, 0.6671, 0.0546], ["Si", 0.8341, 0.9998, 0.0548], ["Si", 0.6666, 0.1672, 0.0553], ["Si", 0.8334, 0.5003, 0.0556], ["Si", 1.0, 0.834, 0.0548], ["Si", 0.0002, 0.333, 0.0548], ["C", 0.1667, 0.5, 0.0688], ["C", 0.3333, 0.8333, 0.0688], ["C", 0.1667, 1.0, 0.0688], ["C", 0.3333, 0.3333, 0.0688], ["C", 0.5, 0.6667, 0.0688], ["C", 0.5, 0.1667, 0.0688], ["C", 0.6667, 0.5, 0.0688], ["C", 0.8333, 0.8333, 0.0688], ["C", 0.6667, 1.0, 0.0688], ["C", 0.8333, 0.3333, 0.0688], ["C", 0.0, 0.6667, 0.0688], ["C", 0.0, 0.1667, 0.0688], ["Si", 0.1667, 0.5, 0.1103], ["Si", 0.3333, 0.8333, 0.1103], ["Si", 0.1667, 1.0, 0.1103], ["Si", 0.3333, 0.3333, 0.1103], ["Si", 0.5, 0.6667, 0.1103], ["Si", 0.5, 0.1667, 0.1103], ["Si", 0.6667, 0.5, 0.1103], ["Si", 0.8333, 0.8333, 0.1103], ["Si", 0.6667, 1.0, 0.1103], ["Si", 0.8333, 0.3333, 0.1103], ["Si", 0.0, 0.6667, 0.1103], ["Si", 0.0, 0.1667, 0.1103], ["C", 0.1667, 0.6667, 0.1241], ["C", 0.3333, 0.0, 0.1241], ["C", 0.1667, 0.1667, 0.1241], ["C", 0.3333, 0.5, 0.1241], ["C", 0.5, 0.8333, 0.1241], ["C", 0.5, 0.3333, 0.1241], ["C", 0.6667, 0.6667, 0.1241], ["C", 0.8333, 0.0, 0.1241], ["C", 0.6667, 0.1667, 0.1241], ["C", 0.8333, 0.5, 0.1241], ["C", 0.0, 0.8333, 0.1241], ["C", 0.0, 0.3333, 0.1241], ["Si", 0.1667, 0.6667, 0.1654], ["Si", 0.3333, 0.0, 0.1654], ["Si", 0.1667, 0.1667, 0.1654], ["Si", 0.3333, 0.5, 0.1654], ["Si", 0.5, 0.8333, 0.1654], ["Si", 0.5, 0.3333, 0.1654], ["Si", 0.6667, 0.6667, 0.1654], ["Si", 0.8333, 0.0, 0.1654], ["Si", 0.6667, 0.1667, 0.1654], ["Si", 0.8333, 0.5, 0.1654], ["Si", 0.0, 0.8333, 0.1654], ["Si", 0.0, 0.3333, 0.1654], ["C", 1.0, 0.5, 0.179], ["C", 0.1667, 0.8333, 0.179], ["C", 0.0, 0.0, 0.179], ["C", 0.1667, 0.3333, 0.179], ["C", 0.3333, 0.6667, 0.179], ["C", 0.3333, 0.1667, 0.179], ["C", 0.5, 0.5, 0.179], ["C", 0.6667, 0.8333, 0.179], ["C", 0.5, 1.0, 0.179], ["C", 0.6667, 0.3333, 0.179], ["C", 0.8333, 0.6667, 0.179], ["C", 0.8333, 0.1667, 0.179], ["Si", 1.0, 0.5, 0.2205], ["Si", 0.1667, 0.8333, 0.2205], ["Si", 0.0, 0.0, 0.2205], ["Si", 0.1667, 0.3333, 0.2205], ["Si", 0.3333, 0.6667, 0.2205], ["Si", 0.3333, 0.1667, 0.2205], ["Si", 0.5, 0.5, 0.2205], ["Si", 0.6667, 0.8333, 0.2205], ["Si", 0.5, 1.0, 0.2205], ["Si", 0.6667, 0.3333, 0.2205], ["Si", 0.8333, 0.6667, 0.2205], ["Si", 0.8333, 0.1667, 0.2205], ["C", 0.1667, 0.6667, 0.2343], ["C", 0.3333, 0.0, 0.2343], ["C", 0.1667, 0.1667, 0.2343], ["C", 0.3333, 0.5, 0.2343], ["C", 0.5, 0.8333, 0.2343], ["C", 0.5, 0.3333, 0.2343], ["C", 0.6667, 0.6667, 0.2343], ["C", 0.8333, 0.0, 0.2343], ["C", 0.6667, 0.1667, 0.2343], ["C", 0.8333, 0.5, 0.2343], ["C", 0.0, 0.8333, 0.2343], ["C", 0.0, 0.3333, 0.2343], ["H", 0.1667, 0.6667, 0.2577], ["H", 0.3333, 0.0, 0.2577], ["H", 0.1667, 0.1667, 0.2577], ["H", 0.3333, 0.5, 0.2577], ["H", 0.5, 0.8333, 0.2577], ["H", 0.5, 0.3333, 0.2577], ["H", 0.6667, 0.6667, 0.2577], ["H", 0.8333, 0.0, 0.2577], ["H", 0.6667, 0.1667, 0.2577], ["H", 0.8333, 0.5, 0.2577], ["H", 0.0, 0.8333, 0.2577], ["H", 0.0, 0.3333, 0.2577], ["O", 0.7115, 0.2622, 0.8932], ["O", 0.5018, 0.4909, 0.9634], ["O", 0.8553, 0.1819, 0.8481], ["O", 0.6891, 0.835, 0.6369], ["Si", 0.814, 0.725, 0.7207], ["O", 0.4592, 0.5695, 0.844], ["O", 0.6649, 0.0174, 0.9164], ["La", 0.9002, 0.0178, 0.6847], ["O", 0.0481, 0.9455, 0.8824], ["O", 0.0717, 0.2381, 0.6912], ["Si", 0.5671, 0.5139, 0.8301], ["O", 0.4946, 0.9823, 0.6368], ["O", 0.9969, 0.3814, 0.9084], ["O", 0.178, 0.3328, 0.6364], ["Si", 0.8659, 0.224, 0.7828], ["O", 0.6268, 0.2918, 0.7456], ["O", 0.6667, 0.7389, 0.8773], ["La", 0.6305, 0.1528, 0.6715], ["O", 0.221, 0.1931, 0.9034], ["O", 0.9024, 0.4822, 0.863], ["O", 0.3004, 0.1007, 0.8545], ["Si", 0.4911, 0.6411, 0.8782], ["O", 0.9815, 0.5017, 0.9647], ["O", 0.6289, 0.4474, 0.854], ["O", 0.8383, 0.6506, 0.9645], ["O", 0.374, 0.7844, 0.7196], ["O", 0.6587, 0.326, 0.6342], ["O", 0.4402, 0.0664, 0.9077], ["O", 0.9126, 0.6676, 0.7036], ["O", 0.3348, 0.5358, 0.7012], ["La", 0.1432, 0.6334, 0.7995], ["O", 0.8514, 0.2052, 0.7478], ["O", 0.8291, 0.3771, 0.6883], ["O", 0.9923, 0.2022, 0.7985], ["O", 0.1619, 0.8518, 0.6354], ["La", 0.4895, 0.5341, 0.7624], ["O", 0.3578, 0.801, 0.8162], ["O", 0.4158, 0.0662, 0.7213], ["O", 0.6916, 0.7018, 0.6965], ["Si", 0.1648, 0.9953, 0.6481], ["La", 0.01, 0.1771, 0.9281], ["Si", 0.9561, 0.1316, 0.8321], ["Si", 0.4888, 0.2429, 0.7249], ["O", 0.7484, 0.6242, 0.7498], ["Si", 0.1733, 0.1084, 0.8711], ["O", 0.2711, 0.5625, 0.7583], ["O", 0.3393, 0.6742, 0.9648], ["O", 0.0307, 0.7524, 0.8245], ["La", 0.913, 0.8143, 0.7886], ["O", 0.1582, 0.0107, 0.6823], ["O", 0.4096, 0.7354, 0.8789], ["O", 0.541, 0.3122, 0.6908], ["La", 0.8682, 0.7065, 0.8655], ["O", 0.0089, 0.0073, 0.9619], ["O", 0.7028, 0.1053, 0.7957], ["O", 0.3166, 0.6531, 0.6374], ["O", 0.1625, 0.8124, 0.9659], ["La", 0.4651, 0.3488, 0.9259], ["O", 0.5185, 0.0039, 0.9651], ["Si", 0.5893, 0.0877, 0.8951], ["O", 0.8395, 0.1752, 0.6393], ["O", 0.5124, 0.5026, 0.6388], ["La", 0.1934, 0.9547, 0.9298], ["O", 0.4894, 0.4149, 0.802], ["O", 0.5658, 0.0361, 0.8609], ["O", 0.8083, 0.143, 0.9639], ["La", 0.8683, 0.4528, 0.7385], ["La", 0.7465, 0.5234, 0.6649], ["O", 0.415, 0.5185, 0.9031], ["Si", 0.6558, 0.9986, 0.9517], ["O", 0.6703, 0.9816, 0.6973], ["La", 0.0563, 0.4264, 0.6681], ["La", 0.2367, 0.6036, 0.922], ["Si", 0.8406, 0.5088, 0.9528], ["La", 0.5956, 0.9838, 0.7479], ["O", 0.155, 0.3346, 0.962], ["O", 0.1644, 0.7554, 0.9006], ["O", 0.018, 0.9928, 0.635], ["Si", 0.8745, 0.4089, 0.8947], ["O", 0.9707, 0.5304, 0.6344], ["O", 0.07, 0.7342, 0.7624], ["O", 0.3083, 0.1422, 0.6354], ["O", 0.6645, 0.8601, 0.9637], ["O", 0.8391, 0.5124, 0.9171], ["La", 0.1722, 0.8452, 0.7192], ["La", 0.5073, 0.7518, 0.6717], ["O", 0.1133, 0.575, 0.713], ["O", 0.6919, 0.3615, 0.9639], ["La", 0.708, 0.2791, 0.8357], ["O", 0.6014, 0.8027, 0.7739], ["O", 0.9234, 0.8921, 0.7297], ["Si", 0.2717, 0.6085, 0.7247], ["O", 0.8965, 0.3882, 0.7913], ["O", 0.3835, 0.3074, 0.7325], ["La", 0.2944, 0.8814, 0.8599], ["O", 0.8767, 0.9571, 0.8259], ["La", 0.3132, 0.3167, 0.6797], ["O", 0.1027, 0.1849, 0.8512], ["O", 0.3412, 0.1672, 0.9627], ["O", 0.7103, 0.665, 0.818], ["La", 0.6071, 0.8591, 0.8261]]}, "definitions": "The barrier for holes is the channel's valence edge less the insulator's, and that for electrons is the insulator's conduction edge less the channel's. By our own rule, the glass's valence edge passes over one filled level for every 20 anions, which in oxides usually puts it 0.2 to 0.7 eV under the highest, and with nitrogen can put it further. Its conduction edge passes over up to as many empty levels that are spread over fewer than ten atoms.", "run_times": ["r²SCAN and HSE06 on the channel's crystal (8 atoms): 8 s on 16 vCPUs (Intel Xeon).", "melt, quench and vibrations of the glass with PET-MAD, 6 runs (100 atoms): 1,531 to 2,599 s each on 4 vCPUs (AMD EPYC).", "r²SCAN relaxation of the glass in the DFT code, 6 runs (100 atoms): 172 to 604 s each on 16 vCPUs (AMD EPYC, Intel Xeon).", "levels of the glass in the DFT code, once with HSE06 and twice with dielectric-dependent PBE0, 6 runs (100 atoms): 292 to 605 s each on 16 vCPUs (AMD EPYC, Intel Xeon).", "melt and quench of the insulator on the channel with PET-MAD, 10 runs (269 atoms): 635 to 2,319 s each on 16 vCPUs (AMD EPYC, Intel Xeon).", "r²SCAN relaxation of the stack in the DFT code, 10 runs (365 atoms): 213 to 415 s each on 16 vCPUs (AMD EPYC, Intel Xeon)."]}